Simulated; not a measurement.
{"formula": "La2IrPdC", "space_group": "P4/mmm", "property": "Bader charges", "method": {"name": "r²SCAN, with Bader's analysis of the density", "program": "our DFT code", "known_error": "In our tests on over 100 crystals, our DFT code's and VASP's mean charges of an element differed by 0.01 e in the median, and by about 0.3 e at most, in perchlorates, where our DFT code's match a calculation with all the electrons."}, "notes": ["A Bader charge is not an oxidation state: in a salt it's usually smaller, and in an alloy it also counts how the atoms share the space.", "Our own script averages the atoms' charges, and gives any maximum of the density on a bond between two like atoms of a non-metal or metalloid to those atoms.", "Electrons between the atoms, as in an electride, count as an atom's unless the density has a maximum there.", "The values leave out spin–orbit coupling."], "structure": {"cell": {"a": 5.336, "c": 3.834}, "sites": [["La", "2e", 0, 0.5, 0.5], ["Ir", "1a", 0, 0, 0], ["Pd", "1c", 0.5, 0.5, 0], ["C", "1b", 0, 0, 0.5]], "relaxed_in": "r²SCAN", "starting_structure": "a calculated one from the Alexandria database"}, "values": {"mean_charges_e": {"La": 1.6, "Ir": -0.66, "Pd": -1.22, "C": -1.32}, "mean_basin_volumes_Å3": {"La": 21.7, "Ir": 25.1, "Pd": 29.1, "C": 11.6}}, "ground_state": {"method": "r²SCAN", "program": "our DFT code", "energy_above_hull_meV_per_atom": 31, "magnetic_order": "none"}, "run_times": {"this_property": ["Our DFT code, r²SCAN single point with Bader charges (5 atoms, 784 k-points): 14 s on 4 vCPUs (AMD EPYC)."]}}